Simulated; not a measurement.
{"formula": "ScHf3Ir4", "space_group": "Pmmm", "property": "optical response and colour of a metal", "method": {"name": "r²SCAN", "program": "dft", "known_error": "In our tests on 21 metals, its reflectance near 633 nm missed the measured one by 4 percentage points in the median, but by 19 to 28 in copper, TiN and AuAl₂, and in an earlier test by 38 in VN."}, "notes": ["The spectrum is that of independent particles, without local fields or spin–orbit coupling. The free electrons' damping isn't calculated, but taken as 0.1 eV. The transitions between bands are smeared by 0.1 eV, and their lifetimes, which would smooth peaks and dips, are left out.", "A reflectance is a flat surface's at normal incidence, and the colour is that of its mirror reflection in daylight. They and ε are means over polarisations. The film is free-standing and has that mean ε, and the sunlight is AM1.5G. The sphere is far smaller than the wavelength, and a value for a range is a mean over photon energy.", "The lowest plasmon is taken as the first energy at which ε₁ rises through zero with an ε₂ under 2, or under 5 if that zero is sharp. The strongest peak of energy loss can lie far higher. Over 8 eV ε₁ often grazes zero, so the plasmon can be many eV wide, and another zero could have counted. Its energy hasn't been tested against measurement."], "structure": {"cell": {"a": 3.552, "b": 4.397, "c": 8.786}, "sites": [["Sc", "1a", 0, 0, 0], ["Hf", "1c", 0, 0, 0.5], ["Hf", "2r", 0, 0.5, 0.2467], ["Ir", "1f", 0.5, 0.5, 0], ["Ir", "1h", 0.5, 0.5, 0.5], ["Ir", "2s", 0.5, 0, 0.2524]], "relaxed_in": "r²SCAN", "starting_structure": "a calculated one from the Alexandria database"}, "values": {"unscreened_plasma_energy_of_free_electrons_eV": 5.39, "least_unscreened_plasma_energy_over_polarisations_eV": 4.03, "polarisation_of_plasmon_and_onset": "along a", "lowest_plasmon_eV": 14.51, "interband_onset_eV": null, "reflectance_percent": {"450 nm": 45, "550 nm": 46, "633 nm": 54, "650 nm": 54}, "permittivity_at_633_nm": {"ε1": 2.1, "ε2": 21}, "interband_ε2": {"0.5 eV": 33, "0.75 eV": 27, "1 eV": 21, "1.25 eV": 18, "1.5 eV": 17, "2 eV": 20, "3 eV": 14, "5 eV": 15}, "colour_CIELAB": {"L*": 74, "a*": 5, "b*": 3, "C*": 6}, "sunlight_absorbed_by_an_opaque_piece_percent": 43, "daylight_through_a_10_nm_film_percent": 26, "width_of_hyperbolic_range_eV": 0.0, "absorption_of_a_small_sphere_in_water_um2_per_um3": {"400 to 700 nm": 14, "700 to 1350 nm": 5.8}, "mean_interband_ε2_from_800_to_2500_nm": 22}, "ground_state": {"method": "r²SCAN", "program": "dft", "energy_above_hull_meV_per_atom": 68, "magnetic_order": "none"}, "notes_on_the_results": {"notes": ["The free electrons' plasma energy is 5.39 eV (7.3 along a, 4.2 along b and 4.0 along c). The plasmon is given for light polarised along a, where the crystal conducts best. That polarisation's ε₁ first rises through zero at 2.21 eV, but with an ε₂ of 7.5 that is too damped to count as a plasmon. The lowest zero that is sharp, or has little loss, is the plasmon at 14.51 eV.", "Up to 8 eV, the mean ε₂ of the transitions between bands has a local peak of 16 at 4.6 eV. For light polarised along a, the ε₂ of the transitions between bands is already over 1 at 0.3 eV, the lowest energy that is looked at, so no onset is given. A clear window, in which it stays under 1 just above the plasmon, is looked for only where the plasmon lies under 5 eV.", "At 633 nm, by axis, ε is −2.7 + 9.2i along a, 4.2 + 28i along b and 4.7 + 27i along c. Depending on the polarisation, it reflects 48% along a, 57% along b and 56% along c, a contrast of 9 points.", "The absorption of a small sphere of it in water has no strong, clear peak between 0.5 and 5 eV, but rises to 34 μm² per μm³ by 5 eV. The sphere's plasmon needs ε₁ near −3.5 and a small ε₂.", "From 0.99 eV to 2.20 eV, ε₁ is negative for one polarisation and positive for another, and that is the widest of several such stretches. But to count as hyperbolic it has to be larger in size than ε₂ in both, and no such range is 0.05 eV wide. Within that stretch it comes nearest at 1.72 eV, where ε is −4.5 + 8.1i along a, 11 + 25i along b and 11 + 25i along c."]}, "run_times": {"this_property": ["r²SCAN single point with independent-particle optics (8 atoms, 448 k-points, 224-point k-mesh for the optics, 165 bands, k·p interpolation between the k-points): 3.0 min on 4 vCPUs (AMD EPYC)."]}}